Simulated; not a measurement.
{"material": "amorphous Ti₈₀Zr₂₀ oxide", "nominal_atomic_percent": {"O": 66.67, "Ti": 26.67, "Zr": 6.67}, "how_its_cells_were_made": "The learned potential PET-MAD-S 1.6 cooled 6 melts of about 102 atoms (starting temperature 2900 to 3400 K) at 63 to 74 K/ps, with its pressure corrected to DFT's, to 45% of their starting temperature, and then to 300 K in a few ps. VASP, in r²SCAN+rVV10 without spin, then relaxed each glass's atoms and volume at 0 K. Springs kept the hot anions from pairing. So fast a quench leaves more disorder than a real glass has, and the composition may really crystallise or unmix.", "cell": "Number 4 of 5. One cell's values scatter about the glass's.", "atoms_in_the_cell": {"O": 68, "Ti": 27, "Zr": 7}, "structure": {"method": "A learned potential's quench, last relaxed in r²SCAN+rVV10 by our DFT code.", "cubic_cell_side_angstrom": 10.59, "positions_angstrom": {"O": [[1.16, 1.19, 6.5], [7.02, 1.62, 2.9], [8.65, 7.04, 3.34], [3.83, 1.97, 2.07], [2.68, 10.05, 5.42], [2.09, 4.45, 2.11], [4.32, 6.06, 1.54], [6.86, 6.74, 1.56], [5.24, 0.71, 7.23], [4.88, 0.13, 4.25], [7.57, 10.36, 7.48], [2.31, 2.42, 8.26], [9.71, 4.02, 1.67], [10.38, 10.05, 7.88], [0.87, 0.87, 4.17], [5.21, 8.51, 2.86], [2.68, 4.78, 6.78], [7.69, 3.82, 6.58], [0.02, 8.9, 3.82], [5.98, 6.49, 9.33], [1.0, 6.23, 5.35], [6.49, 10.41, 10.41], [10.44, 2.82, 9.94], [2.55, 2.97, 0.1], [0.37, 6.46, 3.03], [3.64, 2.55, 5.1], [8.78, 1.99, 8.35], [10.43, 3.25, 6.84], [5.29, 3.85, 2.4], [1.58, 8.24, 6.74], [0.17, 5.92, 7.79], [9.22, 10.43, 10.2], [3.82, 9.73, 0.04], [9.18, 2.51, 4.2], [1.0, 7.77, 9.59], [5.56, 5.58, 6.46], [7.4, 4.61, 0.53], [4.6, 4.33, 10.35], [8.17, 2.06, 0.72], [0.98, 1.6, 1.55], [4.35, 1.46, 9.81], [7.41, 9.45, 4.38], [1.27, 0.33, 9.81], [4.6, 3.12, 7.43], [1.0, 3.76, 4.38], [9.44, 0.47, 5.6], [8.88, 4.87, 8.96], [7.81, 4.48, 3.28], [8.19, 9.0, 1.83], [9.65, 8.3, 6.07], [9.24, 0.61, 2.55], [9.14, 8.0, 9.07], [0.86, 5.2, 10.38], [6.22, 6.54, 4.12], [0.32, 9.25, 1.18], [6.65, 2.93, 9.13], [3.55, 5.29, 4.29], [5.15, 8.89, 8.07], [3.54, 7.02, 7.71], [8.86, 5.75, 5.64], [2.53, 10.22, 2.47], [2.96, 7.66, 3.59], [3.08, 10.3, 8.0], [7.11, 7.87, 6.91], [9.54, 6.72, 0.83], [4.62, 8.48, 5.64], [6.87, 1.27, 5.38], [5.83, 3.73, 4.85]], "Ti": [[0.54, 0.2, 2.52], [8.45, 2.82, 2.53], [8.01, 0.12, 0.8], [0.19, 2.36, 5.14], [10.03, 8.01, 2.17], [9.98, 7.0, 4.79], [1.8, 6.35, 7.08], [0.78, 3.65, 0.69], [4.94, 10.25, 9.4], [4.46, 6.71, 3.24], [5.55, 7.05, 7.67], [0.18, 9.42, 9.71], [8.63, 8.84, 7.58], [9.28, 4.61, 7.18], [3.79, 3.89, 1.48], [5.85, 5.69, 0.35], [3.33, 8.82, 7.0], [3.59, 9.46, 3.78], [10.35, 6.43, 9.61], [8.38, 5.58, 1.82], [4.2, 4.28, 5.9], [7.01, 8.14, 3.01], [8.23, 0.61, 4.29], [7.0, 5.08, 5.08], [1.7, 5.31, 3.74], [8.27, 3.19, 9.81], [3.84, 3.06, 9.17]], "Zr": [[2.82, 0.83, 0.69], [0.56, 9.86, 5.74], [3.27, 1.38, 6.75], [6.12, 9.79, 6.04], [6.99, 1.96, 7.37], [5.18, 2.12, 3.65], [0.27, 1.57, 8.39]]}}, "density": {"method": "The volume that VASP's r²SCAN+rVV10 gave after the learned potential's quench.", "known_error": "It was 4% from the measured density (root mean square) in 45 oxide glasses and dense films.", "g_per_cm3": 4.22}, "thermal_conductivity": {"method": "Calculated by the harmonic theory of Allen and Feldman, in r²SCAN+rVV10 without spin, by our plane-wave PAW DFT code. That relaxed the cell's atoms again at its volume, to 0.003 eV/Å, and found its force constants by perturbation theory, at 500 eV and Γ. They were interpolated to 4×4×4 wavevectors, with the long-ranged forces of the Born charges. A mode's diffusivity sums its couplings to the others by the heat flux, and we gave that sum's delta function a Gaussian's standard deviation of 1.2 meV, which is four spacings of the lower half of the modes. The modes have Bose–Einstein statistics, and the structure is frozen at every temperature. Anharmonicity, the long free paths of sound waves, any electrons' heat and a film's interfaces are left out.", "known_error": "It usually reads low, and it failed its check on films. For about 55 bulk oxide glasses at room temperature, it gave a median 0.8 of the measured value, and 0.65 to 1.1 for eight in ten. About a quarter of those were measured as diffusivities, which we multiplied by our own heat capacities. For 19 oxide and nitride films the median was 0.8 too, but that range was 0.5 to 1.6, and it predicted the changes between one laboratory's films no better than assuming none. In–Zn and In–Ga–Zn oxides read 0.45 to 0.75, and no oxide of Hf or Zr could be checked. Other temperatures are nearly unchecked, and the cold values can be much lower still, as Si₃N₄'s was at 100 K.", "at_300_k_w_per_m_k": 1.14, "along_x_y_and_z_at_300_k_w_per_m_k": [1.1, 1.19, 1.14], "by_temperature_w_per_m_k": {"100 K": 0.499, "150 K": 0.746, "200 K": 0.927, "250 K": 1.05, "300 K": 1.14, "400 K": 1.26, "500 K": 1.32, "600 K": 1.36}}, "dielectric_response": {"method": "Perturbation theory in r²SCAN+rVV10 by our DFT code, on a shifted 2×2×2 mesh, with the ions' part from the harmonic modes at Γ. One soft mode can dominate that part in a cell.", "known_error": "These weren't themselves checked against measurements. In 356 oxide cells both constants were a median 2% above those of a method in VASP, whose static constant erred by about 25% against measured oxides. That one was 1.6 to 1.8 times too high for five of nine films with much La or Zr, and only 0.4 to 0.6 of the four highest measured constants, those of Nb₂O₅, SrTa₂O₆, LaLuO₃ and a bismuth borate.", "electronic_dielectric_constant": 5.4, "static_dielectric_constant": 30.7, "mean_born_charges_e": {"O": -2.68, "Ti": 5.31, "Zr": 5.51}}, "notes_on_the_results": {"remarks": ["One melt gave no relaxation. The relaxation stalled."]}, "run_times": ["r²SCAN+rVV10 relaxation, perturbation theory with a field and Allen–Feldman sums in our DFT code (102 atoms): 558 s on 16 vCPUs (AMD EPYC)."]}